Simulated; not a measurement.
{"series": "Al(acac)Cl* (acac is acetylacetonate, C5H7O2), on the clean faces of conductors", "what_changes": "the face", "about": "These values are gathered from the members' own records, and the series may have further members that aren't given here. A pair of members is compared in the methods that have both. The methods disagree on it if two put it in opposite orders, each by more than any stated margin, and it's otherwise too close to tell if one is within that margin. Signs are counted likewise. A percentage is null where the mean size is within the margin. Agreement between methods doesn't show that they're right.", "quantities": [{"quantity": "the energy of Al(solid) + 5 CH4(g) + 2 H2O(g) + HCl(g) → Al(acac)Cl* + 9 H2(g), in eV", "methods_and_checks": ["Plane-wave PAW DFT. rev-vdW-DF2 made the structures and vibrations, from starts that learned potentials proposed, and r²SCAN+rVV10, optB88-vdW and RPBE are single points on those structures. optB88-vdW is close kin to rev-vdW-DF2, so their agreement shows little, and RPBE has no dispersion, so it binds large fragments too weakly. A star marks what is adsorbed. Each fragment is alone in its cell on a clean face, where a film that grows is crowded and rough. Energies are electronic, with no zero-point energy unless they say so. Against 9 binding energies of H, O and small molecules on Ru, Rh and Ir, derived from measurements, the mean absolute error was 0.33 eV (29% of the mean size) in rev-vdW-DF2, 0.49 (43%) in r²SCAN+rVV10, 0.33 (29%) in optB88-vdW and 0.29 (25%) in RPBE. In rev-vdW-DF2, all of them were too strong. RPBE's error is mostly that of NH₃ and two alkanes, which it binds too weakly or not at all. In rev-vdW-DF2, 7 differences between them of over 0.2 eV (0.61 on average) were 25% off, and 100% had the right sign. So rev-vdW-DF2 missed our pass mark (0.2 eV and 25%, with differences under 50% off and 85% right in sign). Trends between faces are barely tested. No measured case had a halogen, a precursor or a large ligand, or was on Mo or a compound. In all 26 whole reactions that were checked against tabulated enthalpies (of metal halides, carbonyls and RuO₄), all four methods put the way from the gaseous precursor to the film too far uphill, by a mean 1.6 to 1.9 eV a molecule (47% to 57% of the mean size). Their spread doesn't show this error, and how it's shared among the steps is unknown."], "members": [{"member": "Al₃Sc(111)", "note": "In DFT 1 of its 5 starts didn't stay whole, and the lowest of those became Al(CH3CCHC(CH3)O)Cl* + O*, so this minimum may be a high and short-lived one, whose energy is no guide to how strongly the face binds it.", "rev-vdW-DF2": 1.16, "r²SCAN+rVV10": 1.68, "optB88-vdW": 0.75, "RPBE": 3.49}, {"member": "CoAl(110)", "note": "It had the program's warning on its electronic state: unconfirmed nonmagnetic state.", "rev-vdW-DF2": 0.35, "r²SCAN+rVV10": 0.66, "optB88-vdW": 0.05, "RPBE": 3.35}, {"member": "IrAl(110)", "rev-vdW-DF2": 0.03, "r²SCAN+rVV10": 0.27, "optB88-vdW": -0.28, "RPBE": 3.02}, {"member": "NiAl(100)", "rev-vdW-DF2": -0.62, "r²SCAN+rVV10": -0.34, "optB88-vdW": -1.17, "RPBE": 2.12}, {"member": "NiAl(110)", "rev-vdW-DF2": 1.0, "r²SCAN+rVV10": 1.4, "optB88-vdW": 0.56, "RPBE": 3.15}, {"member": "Ni₂Al₃(10-11)", "rev-vdW-DF2": 0.06, "r²SCAN+rVV10": 0.51, "optB88-vdW": -0.45, "RPBE": 2.55}, {"member": "RhAl(110)", "rev-vdW-DF2": 0.46, "r²SCAN+rVV10": 0.77, "optB88-vdW": 0.13, "RPBE": 3.45}, {"member": "RuAl(100)", "rev-vdW-DF2": 0.1, "r²SCAN+rVV10": 0.63, "optB88-vdW": -0.39, "RPBE": 2.63}, {"member": "RuAl(110)", "rev-vdW-DF2": 0.12, "r²SCAN+rVV10": 0.36, "optB88-vdW": -0.11, "RPBE": 3.28}, {"member": "η₂-CuAl(001)", "rev-vdW-DF2": 0.25, "r²SCAN+rVV10": 0.68, "optB88-vdW": -0.31, "RPBE": 2.79}, {"member": "θ-CuAl₂(001)", "note": "It moves an atom of the slab by 0.79 Å, so it doesn't simply lie on the face as that was cut.", "rev-vdW-DF2": 0.63, "r²SCAN+rVV10": 1.1, "optB88-vdW": 0.05, "RPBE": 3.07}, {"member": "θ-CuAl₂(101)", "rev-vdW-DF2": 1.09, "r²SCAN+rVV10": 1.47, "optB88-vdW": 0.6, "RPBE": 3.68}], "agreement": {"margin": 0.05, "all methods but RPBE": {"on_each_member's_sign": {"agree": 5, "disagree": 5, "too_close_to_tell": 2}, "on_each_pair's_order": {"agree": 53, "disagree": 6, "too_close_to_tell": 7}}, "all methods": {"on_each_member's_sign": {"agree": 4, "disagree": 6, "too_close_to_tell": 2}, "on_each_pair's_order": {"agree": 46, "disagree": 13, "too_close_to_tell": 7}}, "r²SCAN+rVV10 against rev-vdW-DF2": {"on_each_member's_sign": {"agree": 11, "disagree": 0, "too_close_to_tell": 1}, "on_each_pair's_order": {"agree": 59, "disagree": 1, "too_close_to_tell": 6}, "mean_difference": 0.38, "mean_absolute_difference_as_percent_of_the_mean_size": 77.7, "mean_absolute_difference_in_changes_between_members_as_percent_of_their_mean_size": 20.6}, "optB88-vdW against rev-vdW-DF2": {"on_each_member's_sign": {"agree": 5, "disagree": 4, "too_close_to_tell": 3}, "on_each_pair's_order": {"agree": 57, "disagree": 3, "too_close_to_tell": 6}, "mean_difference": -0.433, "mean_absolute_difference_as_percent_of_the_mean_size": 88.6, "mean_absolute_difference_in_changes_between_members_as_percent_of_their_mean_size": 23.0}, "RPBE against rev-vdW-DF2": {"on_each_member's_sign": {"agree": 10, "disagree": 1, "too_close_to_tell": 1}, "on_each_pair's_order": {"agree": 51, "disagree": 10, "too_close_to_tell": 5}, "mean_difference": 2.66, "mean_absolute_difference_as_percent_of_the_mean_size": 544.3, "mean_absolute_difference_in_changes_between_members_as_percent_of_their_mean_size": 61.2}}}]}